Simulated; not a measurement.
{"formula": "CaCo2SbN", "space_group": "Cmcm", "property": "altermagnetism and spin splitting", "method": {"name": "r²SCAN", "program": "dft", "known_error": "Its classing of a given order agreed with a second analysis for all 137 antiferromagnets in our tests, so it is as sure as the calculated order and structure."}, "notes": ["The values leave out spin–orbit coupling.", "The remaining notes are on the crystal's structure and ground state.", "r²SCAN can give a metal moments that are too large, or that the real one lacks, and can choose the wrong order.", "r²SCAN puts the magnetic metals Cr, Fe and Co too low in energy beside many of their compounds, so this crystal's energy above the hull may be too high."], "structure": {"cell": {"a": 3.869, "b": 11.712, "c": 6.872}, "sites": [["Ca", "4c", 0, 0.4615, 0.25], ["Co", "8f", 0, 0.1437, 0.0587], ["Sb", "4c", 0, 0.7349, 0.25], ["N", "4a", 0, 0, 0]], "relaxed_in": "r²SCAN", "starting_structure": "a calculated one from the Alexandria database"}, "values": {"is_altermagnet": false, "largest_spin_moment_within_a_sphere_μB": 1.08, "best_other_order_less_best_altermagnet_meV_per_magnetic_atom": -62}, "ground_state": {"method": "r²SCAN", "program": "dft", "energy_above_hull_meV_per_atom": 36, "magnetic_order": "antiferromagnetic"}, "notes_on_the_results": {"notes": ["In the calculated order, spins are opposed in all of the Co–Co pairs at 2.63 Å and in all at 3.25 Å. The real crystal's pattern can be another.", "It isn't an altermagnet, since an inversion takes one spin's atoms to the other's, which makes the two spins' bands the same at every k-point. Of the orders that were searched, the best altermagnet lies 62 meV per Co higher. That compares the best order of each sort on the structure and k-points of the search's rougher runs, and so leaves out what each gains by relaxing."]}}